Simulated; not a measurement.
{"formula": "CsCdInTe3", "space_group": "C2/c", "property": "relaxed structure and formation energy", "method": {"name": "r²SCAN+rVV10", "program": "dft", "known_error": "On compounds with a large volume per atom in our tests, it missed measured formation enthalpies by 0.06 eV per atom and volumes by 1.7% on average. Its competing phases and elements may have used any of our builds. Put on one zero, their energies agreed within 0.13 meV per atom in nine of ten, but about one magnetic run in fifty ended in another state."}, "notes": ["A learned potential took the relaxation's first steps, and DFT finished it. No distortion of lower symmetry was looked for, except any that an order of spins or orbitals brings, so the crystal may be unstable against one.", "The values with spin–orbit coupling rest on a further run, with no atom moved. All the others leave it out.", "The hull is built from a list of measured and predicted phases of these elements, in the same method. Most of those were relaxed by a learned potential and then loosely by DFT, which in a few left the potential's cell as it was.", "A label such as Cs1 counts that element's sites, in the structure's order.", "The formation energy is relative to bcc Cs, hcp Cd, fcc In and trigonal Te.", "Our list of phases has no other structure of this formula, so none was compared.", "The gap in r²SCAN+rVV10 is typically 20 to 30% too narrow, by our tests.", "With spin–orbit coupling a gap in r²SCAN+rVV10 is usually too narrow, so it needn't be nearer the real one than the gap without."], "caution": "Some of these results are doubtful; see the notes after them.", "values": {"formation_energy_eV_per_atom": -0.788, "energy_above_hull_meV_per_atom": 0, "cohesive_energy_eV_per_atom": 2.83, "band_gap_eV": 1.73, "gap_is_direct": true, "least_direct_gap_eV": 1.73, "density_g_per_cm3": 5.12, "volume_Å3_per_atom": 40.14, "magnetic_order": "none", "formation_energy_with_spin_orbit_eV_per_atom": -0.783, "band_gap_with_spin_orbit_eV": 1.48, "least_direct_gap_with_spin_orbit_eV": 1.48, "dimensions_of_bonding": 3, "is_polar": false, "nearest_neighbours_Å": {"In–Te": 2.78, "Cd–Te": 2.81, "Cs–Te": 3.82}, "neighbours": {"Cs1 and Cs2": "8 Te (6 at 3.82 to 3.91 and 2 at 4.49 to 4.50 Å) and 2 Cs at 4.44 to 4.46 Å", "Cd1, Cd2 and Cd3": "4 Te at 2.81 to 2.84 Å [CdTe₄ tetrahedron, angles 104 to 119°]", "In1 and In2": "4 Te at 2.78 to 2.82 Å [InTe₄ tetrahedron, angles 105 to 120°]", "Te1 and Te6": "2 In at 2.81 to 2.82 Å (105° apart) and 4 Cs (2 at 3.82 and 2 at 4.49 to 4.50 Å)", "Te2, Te3, Te4 and Te5": "1 In at 2.78 to 2.79 Å, 2 Cd at 2.81 to 2.84 Å and 2 Cs at 3.91 Å"}, "lowest_mixture_of_other_formulas": [{"formula": "CsInTe2", "space_group": "I4/mcm", "share_of_atoms": 0.667, "formation_energy_eV_per_atom": -0.921, "structure_is_by_analogy": true}, {"formula": "CdTe", "space_group": "F-43m", "share_of_atoms": 0.333, "formation_energy_eV_per_atom": -0.517, "structure_is_from": "the Materials Project"}], "energy_above_that_mixture_meV_per_atom": -2}, "measured": ["Measured at an unlisted temperature: a = 12.523 Å, b = 12.517 Å, c = 24.441 Å and β = 97.38° (Li et al., Chemistry of Materials, 2013; COD 4001777). The relaxed volume is 1.4% larger. In the measured cell, the relaxed fractional coordinates put every atom within 0.04 Å of its measured place.", "Measured: band gap 1.78 eV (direct).", "Measured: band gap 1.78 eV (monoclinic).", "Measured: density 5.195 g/cm³ (monoclinic).", "Measured: volume 39.58 Å³/atom (293 K, diffraction)."], "structure": {"cell": {"a": 12.591, "b": 12.591, "c": 24.51, "beta": 97.37}, "sites": [["Cs", "8f", 0.0814, 0.312, 0.0769], ["Cs", "8f", 0.1679, 0.0628, 0.4232], ["Cd", "4e", 0, 0.4394, 0.25], ["Cd", "4e", 0, 0.9353, 0.25], ["Cd", "8f", 0.2479, 0.3126, 0.75], ["In", "8f", 0.0321, 0.3127, 0.8785], ["In", "8f", 0.2181, 0.0626, 0.6218], ["Te", "8f", 0.0753, 0.1877, 0.5509], ["Te", "8f", 0.097, 0.0727, 0.1792], ["Te", "8f", 0.1179, 0.4482, 0.6791], ["Te", "8f", 0.1324, 0.3021, 0.3208], ["Te", "8f", 0.1532, 0.1771, 0.8209], ["Te", "8f", 0.1746, 0.4376, 0.9492]], "relaxed_in": "r²SCAN+rVV10", "before_relaxation": {"source": "a measured one from the Crystallography Open Database", "space_group": "C2/c", "cell": {"a": 12.523, "b": 12.517, "c": 24.441, "beta": 97.38}, "sites": [["Cs", "8f", 0.0813, 0.3122, 0.0762], ["Cs", "8f", 0.1681, 0.0627, 0.4238], ["Cd", "4e", 0, 0.4395, 0.25], ["Cd", "4e", 0, 0.9357, 0.25], ["Cd", "8f", 0.2478, 0.3127, 0.75], ["In", "8f", 0.0321, 0.3124, 0.8782], ["In", "8f", 0.218, 0.0625, 0.6221], ["Te", "8f", 0.0756, 0.1875, 0.552], ["Te", "8f", 0.0979, 0.0718, 0.1795], ["Te", "8f", 0.1172, 0.4477, 0.6793], ["Te", "8f", 0.1331, 0.3033, 0.3205], ["Te", "8f", 0.1525, 0.1774, 0.8206], ["Te", "8f", 0.1746, 0.4374, 0.9479]]}}, "notes_on_the_results": {"notes": ["Through its 4 Te, each Cd shares corners with 4 Cd (Cd–Te–Cd 104 to 105°) and 4 In. Through its 4 Te, each In shares corners with 4 Cd and 2 In (In–Te–In 105°). That count leaves out Cs.", "The CsInTe₂ in the mixture lies 4 meV per atom below a measured form, which is in space group C2/c (COD 4336326).", "The relaxed crystal is itself among the listed phases, one from the Materials Project, and the Materials Project or the COD lists a sample in its space group.", "No moments survive from a start with parallel spins.", "The band gap is direct, at Γ.", "Its band edges weren't searched for again with spin–orbit coupling, so its gap with that may be too wide."]}, "run_times": {"relaxation_and_ground_state": ["The learned potential PET-MAD, first guess at the structure, which DFT may not use (48 atoms): 14 s on 4 vCPUs (AMD EPYC).", "r²SCAN+rVV10 single point, 2 runs (48 atoms, 9 k-points): 23 s and 43 s (spin-polarised) on 16 vCPUs (AMD EPYC).", "r²SCAN+rVV10 relaxation, 2 runs (48 atoms): 41 s (24 k-points, 2 steps) and 1.8 min (9 k-points, 8 steps) on 16 vCPUs.", "r²SCAN+rVV10 single point with band energies, 2 runs (48 atoms, 9 k-points): 42 s (bands at 12 k-points) and 73 s (bands at 26 k-points) on 16 vCPUs.", "r²SCAN+rVV10+SOC single point with band energies (48 atoms, 9 k-points, bands at 10 k-points): 2.1 min on 16 vCPUs (AMD EPYC).", "Together these used 2.0 vCPU-hours."]}}